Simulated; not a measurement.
{"formula": "AcTl2O", "space_group": "P4/nmm", "property": "electric field gradients and quadrupole couplings", "method": {"name": "r²SCAN+rVV10", "program": "dft", "known_error": "In our tests on 74 crystals, 83 quadrupole couplings of various elements lay typically 10% from the measured ones, and within 25% four times in five, though small ones can be far off."}, "notes": ["The gradients are for atoms at rest. Vzz is the tensor's principal value of largest size. A coupling is the size of eQVzz/h, for the isotope's tabulated quadrupole moment Q (Stone, IAEA, INDC(NDS)-0833, 2021). A site's number counts its element's sites in the structure's order.", "Spin–orbit coupling is left out, which can move the gradients at and beside Tl. In our tests it moved some heavy elements' by next to nothing, and Bi's in Bi₂Se₃ by over half."], "values": {"sites": {"Ac": {"Vzz_1e21_V_per_m2": 3.56, "asymmetry": 0.0}, "Tl1": {"Vzz_1e21_V_per_m2": -29.9, "asymmetry": 0.0}, "Tl2": {"Vzz_1e21_V_per_m2": -30.6, "asymmetry": 0.0}, "O": {"Vzz_1e21_V_per_m2": 0.67, "asymmetry": 0.0, "Vzz_axis": "along c", "isotope": "17O", "quadrupole_coupling_size_MHz": 0.414, "highest_NQR_line_MHz": 0.124}}}, "structure": {"origin_choice": 2, "cell": {"a": 4.219, "c": 11.628}, "sites": [["Ac", "2c", 0.25, 0.25, 0.109], ["Tl", "2c", 0.25, 0.25, 0.4275], ["Tl", "2c", 0.25, 0.25, 0.6954], ["O", "2a", 0.75, 0.25, 0]], "relaxed_in": "r²SCAN+rVV10", "starting_structure": "a guess, made by putting other elements into another crystal's structure, and relaxing or resizing it with learned potentials"}, "ground_state": {"method": "r²SCAN+rVV10", "program": "dft", "energy_above_hull_meV_per_atom": 0, "magnetic_order": "none"}, "notes_on_the_results": {"notes": ["By Löwdin's projections, O's p orbital along the axis of Vzz holds 1.60 electrons, and the two across it 1.60 each on average. These counts move charge from anions to cations, so they compare only between sites with like neighbours, and to about 0.03 electron. In our tests an imbalance of under 0.2 electron followed the gradient poorly.", "At Ac, Tl1 and Tl2, a coarser mesh of k-points may change the gradient by up to a quarter, or by 0.04 × 10²¹ V/m² where it is small.", "We haven't compared a gradient at Ac, Tl1 and Tl2 with measurement, so the known error doesn't cover it."]}, "run_times": {"this_property": ["r²SCAN+rVV10 single point with electric field gradients, 2 runs (8 atoms): 25 s (968 k-points) and 38 s (1,960 k-points) on 16 vCPUs (Intel Xeon).", "r²SCAN+rVV10 single point (8 atoms, 432 k-points): 43 s on 4 vCPUs (Intel Xeon).", "Together these used 20 vCPU-minutes."]}}